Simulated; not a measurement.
{"formula": "LaTiSiO5", "space_group": "C2/c", "property": "magnetic ordering temperature, exchange couplings and magnons", "method": {"name": "r²SCAN+U (U = 1.4 eV on Ti) fit to collinear orders' energies, with a classical Monte Carlo", "program": "The DFT code and UppASD 6.0.2", "known_error": "On oxides and fluorides with a U it was mostly too low, and came within a quarter of the measured ordering temperature for 7 of 9 in our first test but only 1 of 11 in a second, where it gave 0.1 to 2 times the measured one, and it was far too high for a ferromagnetic iodide."}, "notes": ["The couplings are from the energies of collinear orders, with the relaxed crystal held. 16 runs were made, in cells of up to 32 atoms. The k-meshes have 24 to 48 points.", "The magnons are from linear spin-wave theory without anisotropy.", "The Curie–Weiss temperature is much rougher than an ordering temperature, and can have the wrong sign where couplings compete.", "A coupling's neighbours are the number of such pairs that an atom of its first site has, on average.", "With the same couplings, quantum spins S would have mean-field and Curie–Weiss temperatures (S + 1)/S times as large as these classical ones.", "With a U the couplings and magnons may still be too strong. Classical spins order too low, which can hide that in the temperature.", "The remaining notes are on the crystal's structure and ground state.", "r²SCAN+U can choose the wrong magnetic order, or give one to a crystal that really has none.", "A U can give moments to a compound with one d electron that really has none, as it does the metal SrVO₃, and VO₂, whose ions really pair."], "values": {"neel_temperature_K": 1.2, "mean_field_temperature_K": 2.6, "curie_weiss_temperature_K": -2.4, "model_keeps_the_order": true, "magnon_bandwidth_meV": 1.4, "fastest_magnon_speed_km_per_s": 0.85, "slowest_magnon_speed_km_per_s": 0.21, "mean_spins_with_what_they_induce_μB": {"Ti": 1.0}, "chief_couplings": [{"pair": "Ti–Ti", "distance_Å": 3.49, "neighbours": 2, "spins": "opposed", "J_meV": 0.01}, {"pair": "Ti–Ti", "distance_Å": 5.67, "neighbours": 2, "spins": "opposed", "J_meV": -0.3}, {"pair": "Ti–Ti", "distance_Å": 5.67, "neighbours": 2, "spins": "opposed", "J_meV": 0.02}, {"pair": "Ti–Ti", "distance_Å": 5.99, "neighbours": 4, "spins": "parallel", "J_meV": 0.01}, {"pair": "Ti–Ti", "distance_Å": 6.33, "neighbours": 2, "spins": "opposed", "J_meV": -0.05}, {"pair": "Ti–Ti", "distance_Å": 6.69, "neighbours": 2, "spins": "parallel", "J_meV": 0.0}]}, "structure": {"cell": {"a": 6.694, "b": 9.146, "c": 6.986, "beta": 111.29}, "sites": [["La", "4e", 0, 0.337, 0.25], ["Ti", "4a", 0, 0, 0], ["Si", "4e", 0, 0.6827, 0.25], ["O", "4e", 0, 0.0803, 0.25], ["O", "8f", 0.1101, 0.2145, 0.6234], ["O", "8f", 0.1692, 0.4257, 0.919]], "relaxed_in": "r²SCAN+U (U = 1.4 eV on Ti)", "starting_structure": "a calculated one from the Open Quantum Materials Database"}, "ground_state": {"method": "r²SCAN+U", "program": "dft", "energy_above_hull_meV_per_atom": 0, "magnetic_order": "antiferromagnetic"}, "notes_on_the_results": {"notes": ["They are fitted to E = −Σ J e·e over pairs of unit vectors, so a positive J favours parallel spins. There are 7 couplings, out to 7.0 Å, which take in those of longer bonds. Of the couplings, 1 is too small to tell from none, and taken as none. The fit misses the energies by 0.00 meV per spin, where those energies span 0.65 meV per spin.", "All of one atom's couplings add up to: Ti +0.68 meV. In such a sum each counts as positive where it favours this order. In the model, parallel spins lie 0.65 meV per spin above this order, with the structure held.", "In the model this order is stable against every small turn, so no spiral, canting or other order lies lower."]}, "run_times": {"this_property": ["r²SCAN+U single point, 15 runs (spin-polarised): from 9 s to 18 s (both of those: 32 atoms, 24 k-points) on 16 vCPUs (AMD EPYC), summing to 3.2 min.", "r²SCAN+U single point (16 atoms, 48 k-points, spin-polarised): 18 s on 4 vCPUs (AMD EPYC).", "UppASD, classical Heisenberg Monte Carlo temperature scan with the model's ground state and spin waves (4 spins and 28 couplings per cell, supercells of some thousands of spins): 15 s on 16 vCPUs (Intel Xeon).", "Together these used 56 vCPU-minutes."]}}